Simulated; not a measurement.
{"property": "core-level binding energies and their shifts (XPS)", "molecule": "Hmmp", "molecule_name": "1-methoxy-2-methyl-2-propanol", "structure_from": "One conformer of a single free molecule, which r²SCAN+rVV10 in our DFT code relaxed from the learned potential OrbMol's. Some such vapours are largely dimers, and some of these compounds may never have been made.", "definition": "A binding energy is the energy that takes one electron out of that atom's core shell, with the other electrons relaxed and the nuclei held, as in the main line of an X-ray photoelectron spectrum (XPS). It counts from the vacuum level. A shift is this line less the other, so that a positive one is a higher binding energy. Its initial-state part is the change in the depth of the shell's Kohn–Sham level without a hole, and its final-state part is the rest, which is negative where the hole is better screened. Satellites, multiplets and vibrations are left out.", "method": "Plane-wave PAW DFT in VASP 6.6.1, in r²SCAN, HSE06, RPBE and PBEsol, all on that one structure, with a cutoff of 450 eV, real-space projectors, Gaussian smearing of 0.05 eV and a cube 17 Å wide, with the Coulomb kernel cut off. The PAW files are C, O and H. Each energy is the difference of two self-consistent total energies, with and without the hole (ΔSCF). The hole is spherical and has no spin, and the rest of the core is frozen. The runs have no spin. The electron leaves the molecule. With a hole the bands' fillings are held, with few or no empty bands, so VASP's warnings of too few bands and of their order are expected. The energy is minimised until a step gains under 3 meV, or for at most 40 steps (twice, if those still gain over 30), in PBEsol from the ground state's orbitals, and then in each other functional from the last one's. That aims at the state which grows out of the ground state, though where the hole pulls an empty level down, electrons can drift into it. Charges are Bader's, from critic2, and count the hole's own. They're only a rough guide to a shift, since a hole makes its atom's basin swell, and the border between two atoms of one element moves easily.", "scale": "The calculation gives only differences, so each functional is made to match one measured line of each element, which no shift depends on: C 1s at 290.84 eV in CH4 gas (as given by Wang and Chong, 2025); O 1s at 539.9 eV in H2O gas (as given by Ozaki et al., 2016).", "known_errors": "Our lab check was on free molecules. r²SCAN missed 90 measured shifts between two gases or two atoms of one by 0.14 eV on average, or 7% of their mean size (HSE06 by 0.16 eV, RPBE by 0.21 eV and PBEsol by 0.17 eV), and by 0.8 at most, and had the right sign in 86 of the 86 of 0.2 eV or more. That met our own marks. On the molecules by which we chose the PAW files, r²SCAN's shifts differed on average from those of all-electron PySCF, whose whole core relaxes, by 0.05 eV for C (1%; 10 molecules; 0.03 eV in the final-state part alone) and 0.03 eV for O (2%; 8 molecules; 0.05 eV in the final-state part alone). A line also depends on its structure: bonds 0.02 Å shorter moved one molecule's Hf 4f by 0.22 eV.", "lines": [{"line": "C 1s", "atom": "C1", "which_is": "C bonded to 3 H and O", "atoms_like_it_with_itself": 1, "bond_lengths_ang": {"H": [1.09, 1.1, 1.1], "O": [1.41]}, "binding_energy_eV": {"r²SCAN": 292.32, "HSE06": 292.34, "RPBE": 292.21, "PBEsol": 292.29}, "shifts": [{"from": "free CH4's C bonded to 4 H", "eV": {"r²SCAN": 1.47, "HSE06": 1.5, "RPBE": 1.37, "PBEsol": 1.45}, "initial-state_part_in_r²SCAN_eV": 1.9, "final-state_part_in_r²SCAN_eV": -0.43}], "in_r²SCAN": {"bader_charge_without_and_with_the_hole_e": [0.53, -0.59]}}, {"line": "O 1s", "atom": "O2", "which_is": "O bonded to 2 C", "atoms_like_it_with_itself": 1, "bond_lengths_ang": {"C": [1.41, 1.42]}, "binding_energy_eV": {"r²SCAN": 538.57, "HSE06": 538.56, "RPBE": 538.5, "PBEsol": 538.71}, "shifts": [{"from": "free H2O's O bonded to 2 H", "eV": {"r²SCAN": -1.33, "HSE06": -1.34, "RPBE": -1.4, "PBEsol": -1.19}, "initial-state_part_in_r²SCAN_eV": 0.3, "final-state_part_in_r²SCAN_eV": -1.63}], "in_r²SCAN": {"bader_charge_without_and_with_the_hole_e": [-1.15, -0.65]}}, {"line": "C 1s", "atom": "C3", "which_is": "C bonded to 2 H, O and C", "atoms_like_it_with_itself": 1, "bond_lengths_ang": {"H": [1.1, 1.1], "O": [1.42], "C": [1.52]}, "binding_energy_eV": {"r²SCAN": 291.91, "HSE06": 291.97, "RPBE": 291.82, "PBEsol": 291.93}, "shifts": [{"from": "free CH4's C bonded to 4 H", "eV": {"r²SCAN": 1.07, "HSE06": 1.13, "RPBE": 0.97, "PBEsol": 1.09}, "initial-state_part_in_r²SCAN_eV": 1.87, "final-state_part_in_r²SCAN_eV": -0.8}], "in_r²SCAN": {"bader_charge_without_and_with_the_hole_e": [0.51, -0.56]}}, {"line": "C 1s", "atom": "C4", "which_is": "C bonded to O and 3 C", "atoms_like_it_with_itself": 1, "bond_lengths_ang": {"O": [1.43], "C": [1.52, 1.52, 1.53]}, "binding_energy_eV": {"r²SCAN": 292.07, "HSE06": 292.15, "RPBE": 291.99, "PBEsol": 292.18}, "shifts": [{"from": "free CH4's C bonded to 4 H", "eV": {"r²SCAN": 1.23, "HSE06": 1.31, "RPBE": 1.15, "PBEsol": 1.34}, "initial-state_part_in_r²SCAN_eV": 2.17, "final-state_part_in_r²SCAN_eV": -0.94}], "in_r²SCAN": {"bader_charge_without_and_with_the_hole_e": [0.58, -0.55]}}, {"line": "C 1s", "atom": "C5", "which_is": "C bonded to 3 H and C", "atoms_like_it_with_itself": 2, "bond_lengths_ang": {"H": [1.09, 1.09, 1.09], "C": [1.53]}, "binding_energy_eV": {"r²SCAN": 290.3, "HSE06": 290.32, "RPBE": 290.26, "PBEsol": 290.33}, "shifts": [{"from": "free CH4's C bonded to 4 H", "eV": {"r²SCAN": -0.54, "HSE06": -0.52, "RPBE": -0.58, "PBEsol": -0.51}, "initial-state_part_in_r²SCAN_eV": 0.12, "final-state_part_in_r²SCAN_eV": -0.66}], "in_r²SCAN": {"bader_charge_without_and_with_the_hole_e": [0.01, -1.12], "range_of_the_like_atoms'_initial-state_shifts_from_this_one_eV": [0.0, 0.12]}}, {"line": "O 1s", "atom": "O6", "which_is": "O bonded to H and C", "atoms_like_it_with_itself": 1, "bond_lengths_ang": {"H": [0.96], "C": [1.43]}, "binding_energy_eV": {"r²SCAN": 538.05, "HSE06": 538.04, "RPBE": 537.99, "PBEsol": 538.11}, "shifts": [{"from": "free H2O's O bonded to 2 H", "eV": {"r²SCAN": -1.85, "HSE06": -1.86, "RPBE": -1.91, "PBEsol": -1.79}, "initial-state_part_in_r²SCAN_eV": -0.46, "final-state_part_in_r²SCAN_eV": -1.39}], "in_r²SCAN": {"bader_charge_without_and_with_the_hole_e": [-1.15, -0.78]}}], "agreement_of_the_functionals": {"shifts_whose_sign_they_agree_on": 6, "shifts_whose_sign_they_disagree_on": 0, "their_mean_span": "0.14 eV, or 12% of the shifts' mean size"}, "structure": {"about": "In Å. The atoms with lines are numbered.", "atoms": ["C1 0.00 0.00 0.00", "O2 -1.36 0.05 -0.38", "C3 -2.09 0.99 0.40", "C4 -3.50 1.07 -0.18", "C5 -4.22 -0.27 -0.06", "O6 -3.41 1.45 -1.56", "C -4.28 2.17 0.51", "H 0.11 -0.31 1.05", "H 0.49 0.98 -0.12", "H 0.49 -0.73 -0.64", "H -1.62 1.98 0.34", "H -2.12 0.67 1.45", "H -4.39 1.96 1.58", "H -3.77 3.13 0.39", "H -5.27 2.25 0.07", "H -4.34 -0.56 0.99", "H -3.65 -1.06 -0.57", "H -5.21 -0.20 -0.52", "H -2.75 0.86 -1.95"]}, "run_times": ["the ground state of a molecule in VASP, in PBEsol and then RPBE and then r²SCAN and then HSE06 (19 atoms): 206 s on 16 vCPUs (AMD EPYC).", "a core hole of a molecule in VASP, in PBEsol and then RPBE and then r²SCAN and then HSE06, 6 runs (19 atoms): 182 to 270 s each on 16 vCPUs (AMD EPYC)."]}